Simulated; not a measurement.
{"formula": "BiCuSnSe3", "space_group": "P2_1/m", "property": "Bader charges", "method": {"name": "r²SCAN+rVV10, with Bader's analysis of the density", "program": "our DFT code", "known_error": "In our tests on over 100 crystals, our DFT code's and VASP's mean charges of an element differed by 0.01 e in the median, and by about 0.3 e at most, in perchlorates, where our DFT code's match a calculation with all the electrons."}, "notes": ["Sites are numbered by element in the order of the structure's list, and are given only where an element's atoms differ by 0.05 e or more.", "A Bader charge is not an oxidation state: in a salt it's usually smaller, and in an alloy it also counts how the atoms share the space.", "Our own script averages the atoms' charges, and gives any maximum of the density on a bond between two like atoms of a non-metal or metalloid to those atoms.", "The values leave out spin–orbit coupling.", "The remaining notes are on the crystal's structure and ground state.", "The ground state's two gaps alone don't show whether spin–orbit coupling has inverted the bands.", "r²SCAN+rVV10 puts Cu's and Ag's filled d levels too high, so such a compound's gap is typically 0.6 to 1.1 eV too narrow, and can close.", "With spin–orbit coupling a gap in r²SCAN+rVV10 is usually too narrow, unless the bands are inverted, so it needn't be nearer the real one than the gap without."], "structure": {"cell": {"a": 8.346, "b": 4.06, "c": 9.086, "beta": 100.94}, "sites": [["Bi", "2e", 0.1676, 0.25, 0.1506], ["Cu", "2e", 0.57, 0.25, 0.5718], ["Sn", "2e", 0.6737, 0.25, 0.2706], ["Se", "2e", 0.0812, 0.25, 0.8291], ["Se", "2e", 0.2675, 0.25, 0.4839], ["Se", "2e", 0.5828, 0.25, 0.851]], "relaxed_in": "r²SCAN+rVV10", "starting_structure": "a calculated one from the Alexandria database"}, "values": {"mean_charges_e": {"Bi": 1.13, "Cu": 0.32, "Sn": 0.96, "Se": -0.8}, "charges_of_unlike_sites_e": {"Se1": -0.81, "Se2": -0.78, "Se3": -0.83}, "mean_basin_volumes_Å3": {"Bi": 23.1, "Cu": 13.0, "Sn": 23.7, "Se": 30.4}}, "ground_state": {"method": "r²SCAN+rVV10", "program": "our DFT code", "energy_above_hull_meV_per_atom": 68, "magnetic_order": "none"}, "run_times": {"this_property": ["Our DFT code, r²SCAN+rVV10 single point with Bader charges (12 atoms, 140 k-points): 17 s on 16 vCPUs (AMD EPYC)."]}}